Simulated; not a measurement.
{"formula": "BaCuMnS3", "space_group": "Cmcm", "property": "lattice thermal conductivity", "of": {"temperature_K": 300}, "method": {"name": "harmonic phonons by finite displacements in r²SCAN", "program": "Our DFT code for the forces and phonopy 4.13 for the interpolation, with our own scripts for the force constants and sums", "known_error": "In our tests of r²SCAN, 11 of 136 crystals with a measured structure had an imaginary mode, and in 7 crystals whose lowest mode was at 20i to 73i cm⁻¹, VASP's lay within 9 cm⁻¹ of it."}, "notes": ["The electrons are smeared by 0.15 eV, which weakens any anomaly that comes from the Fermi surface.", "The k-points can move a metal's low modes far: in our tests a denser mesh raised one by half in one metal, and made a large imaginary one real in another.", "Wavevectors q are in the reciprocal axes of the conventional cell. After ≡ comes the shortest equivalent one.", "The remaining notes are on the crystal's structure and ground state.", "Without a U, r²SCAN can turn an insulating sulfide or selenide with moments into a metal, as r²SCAN did GaV₄S₈ in our tests, though most such metals had no gap in HSE06 either.", "r²SCAN can give a metal moments that are too large, or that the real one lacks, and can choose the wrong order."], "caution": "Some of these results are doubtful; see the notes after them.", "structure": {"cell": {"a": 3.878, "b": 13.329, "c": 9.568}, "sites": [["Ba", "4c", 0, 0.2534, 0.25], ["Cu", "4c", 0, 0.535, 0.25], ["Mn", "4a", 0, 0, 0], ["S", "4c", 0, 0.9433, 0.25], ["S", "8f", 0, 0.3749, 0.5473]], "relaxed_in": "r²SCAN", "starting_structure": "a calculated one from the Open Quantum Materials Database"}, "values": {"conductivity_W_per_m_K": null}, "ground_state": {"method": "r²SCAN", "program": "our DFT code", "energy_above_hull_meV_per_atom": 48, "magnetic_order": "ferromagnetic"}, "notes_on_the_results": {"notes": ["No conductivity was calculated, since the Boltzmann equation needs every phonon to be real.", "The imaginary modes weren't calculated again with more k-points, although too few can make one where the bands are steep.", "There are imaginary modes at 2 of the 6 wavevectors that were calculated. The lowest calculated mode is 50i cm⁻¹ at the zone-boundary point q = (1, 0, 0) ≡ (0, 1, 0). It has 70% of its kinetic energy on S and 25% on Ba, and moves the atoms mostly along a. S moves furthest. So in r²SCAN the crystal would distort at 0 K, but that functional can invent such a mode in a magnetic metal. In our test it gave a stable ferromagnet (hcp Co) a mode of about 250i cm⁻¹ in two codes, where PBEsol has a real one at 266 cm⁻¹."]}, "run_times": {"this_property": ["Our DFT code, r²SCAN single point, 55 runs (spin-polarised): from 20 s (12 atoms, 320 k-points) to 6.4 min (24 atoms, 160 k-points) on 16 vCPUs, summing to 2.4 h.", "phonopy, phonon spectrum and thermal properties from given force constants (12 atoms): 1 s on 4 vCPUs (AMD EPYC).", "phonopy, phonon density of states from given force constants (12 atoms): 1 s on 4 vCPUs (AMD EPYC).", "Together these used 38 vCPU-hours."]}}